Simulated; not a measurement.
{"formula": "HgPa2F9", "space_group": "P6/mmm", "property": "orbital make-up of the electronic states", "method": {"name": "r²SCAN, with Löwdin's projections of the states", "program": "our DFT code", "known_error": "In our tests on 61 crystals, our DFT code and VASP agreed within 0.05 eV on a centre and 1 point on a share nine times in ten, but another choice of orbitals often changes a share by 10 to 60% of itself, and typically moves a centre by 0.1 eV, or by 0.3 for an early metal's d and 0.7 for a metal's p."}, "notes": ["Our DFT code projects the states on free atoms' orbitals, made orthogonal by Löwdin's method, and our own script averages over energy, so counts and shares are approximate.", "A shell's centre is the mean energy of the middle 80% of its filled states, over all its element's atoms, and its marks are the means around their 10% and 90% points. Its count includes its share of the bonds, so a formally empty shell has one too.", "What a shell has below the lowest energy that is counted, as in the 2s bands of N, O and F, is left out, so its count can be short.", "Energies are from the valence-band top, and states are counted down to −12 eV, or −17 for Hg 5d. A shell may have gaps between its marks, so its centre is a mean and needn't be a level. Weight in a distant band can pull a mark far out, and the centre too.", "In reality the 5f states of Pa are much changed by spin–orbit coupling and by correlation, which are left out, so their figures are only a rough guide.", "The shares of the highest filled and the lowest empty state are means over any states that are degenerate with them. Those within 0.3 eV can differ, since a flatter band nearby can outweigh that state.", "The rest of the states lies in shells that aren't named, such as most elements' outer s, or in no orbital, as between the atoms. Most metals' empty p shells aren't projected on, so their neighbours' counts and shares take in part of that weight.", "The d shell of Pa is wide enough to take in part of the neighbours' states, so its weight in the filled states can be too high.", "These states are calculated without spin–orbit coupling, which would split Hg 5d.", "The remaining notes are on the crystal's structure and ground state.", "Few compounds of Pa have been made, so a missing competing phase is likelier than usual.", "A partly filled 5f shell has several states in r²SCAN, and a calculation can end in one that is up to 0.1 eV per atom above the lowest, with another gap and another ranking of the magnetic orders.", "r²SCAN puts the filled 5f levels of protactinium too high and the empty ones too low, so the real gap may be much wider than r²SCAN's, as it was by 1.5 to 2 eV in our tests of three dioxides.", "r²SCAN can choose the wrong magnetic order, or give one to a crystal that really has none."], "caution": "The crystal's structure or ground state is in some doubt; see the notes after the results.", "structure": {"cell": {"a": 7.9, "c": 3.55}, "sites": [["Hg", "1a", 0, 0, 0], ["Pa", "2c", "1/3", "2/3", 0], ["F", "3f", 0.5, 0, 0], ["F", "6m", 0.2261, 0.4522, 0.5]], "relaxed_in": "r²SCAN", "starting_structure": "a calculated one from the Open Quantum Materials Database"}, "values": {"filled_shells": {"Hg 5d": {"electrons_per_atom": 10.0, "centre_eV": -4.53, "lower_mark_eV": -4.8, "upper_mark_eV": -4.4}, "Pa 6d": {"electrons_per_atom": 1.2, "centre_eV": -7.08, "lower_mark_eV": -7.6, "upper_mark_eV": -5.7}, "Pa 5f": {"electrons_per_atom": 1.4, "centre_eV": -4.07, "lower_mark_eV": -7.0, "upper_mark_eV": 0.0}, "F 2p": {"electrons_per_atom": 5.4, "centre_eV": -5.76, "lower_mark_eV": -7.4, "upper_mark_eV": -4.5}}, "shares_within_0.3_eV_of_the_valence_band_top_percent": {"Pa 5f": 70, "F 2p": 5, "Pa 6d": 1, "the rest": 23}, "shares_within_0.3_eV_of_the_conduction_band_bottom_percent": {"Pa 5f": 94, "F 2p": 4, "the rest": 1}, "shares_of_the_highest_filled_state_percent": {"Pa 5f": 89, "F 2p": 7, "Pa 6d": 1, "the rest": 3}, "shares_of_the_lowest_empty_state_percent": {"Pa 5f": 94, "F 2p": 5, "the rest": 1}}, "ground_state": {"method": "r²SCAN", "program": "our DFT code", "energy_above_hull_meV_per_atom": 97, "magnetic_order": "antiferromagnetic"}, "notes_on_the_results": {"notes": ["The remaining notes are on the crystal's structure and ground state.", "The ground state's moments on protactinium are the spins alone, without the orbital moments that spin–orbit coupling brings. The real moments on protactinium, and their order, may be quite different, or they may vanish.", "In its magnetic order, a distortion shifts atoms by up to 0.02 Å, which is averaged out in the structure that is given.", "The ground state's band edges weren't searched for again with spin–orbit coupling, so its gap with that may be too wide."]}, "run_times": {"this_property": ["Our DFT code, r²SCAN single point with density of states (48 atoms, 75 k-points, 256-point k-mesh for the density of states, spin-polarised): 2.9 min on 16 vCPUs (Intel Xeon)."]}}